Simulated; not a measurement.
{"material": "amorphous As₈Se₅₆Te₃₆", "family": "infrared chalcogenide glasses", "design": {"base": "Se", "second": "Te", "second_percent": 36, "third": "As", "third_percent": 8, "fourth": null, "fourth_percent": 0}, "nominal_atomic_percent": {"As": 8.0, "Se": 56.0, "Te": 36.0}, "method": "A learned potential (a NEP) made 4 melts of about 100 atoms at 1400 K. The DFT code then cooled them on r²SCAN+rVV10's own forces, from 1200 to 300 K at 14 K/ps under 0.3 GPa, at Γ, with large-core PAW datasets, a cutoff of 300 eV, a smearing of 0.15 eV, steps of 10 fs and a loose convergence of the electrons. It then relaxed the atoms and the volume at 0 K, with its usual datasets. The load was chosen to bring six trial glasses near their measured densities when a learned potential cooled them. So fast a quench leaves more disorder than a real glass has, and the composition may really crystallise or unmix. The DFT code calculated the cells in r²SCAN+rVV10 at Γ, without spin. A cell counts as relaxed if no force is over 0.15 eV/Å. A learned potential proposes how the ions follow a strain or a field, and directions in which it slides are pinned. That can leave one cell's modulus a fifth too high. The moduli are Voigt's averages, an upper bound. Neighbours are counted within 0.4 Å of the sum of their covalent radii but not across four-membered rings, and their means are over the atoms. The mean bond length averages each kind of bond's median. The formation energy is from the elements' crystals, in the same build and at the same cutoff but on their own k-meshes, with no correction. The electrons' responses are plain r²SCAN's. ε∞ and the Born charges are by perturbation theory, on a shifted 2×2×2 mesh. The spectrum is the DFT code's, of independent electrons on a 2×2×2 mesh, with the empty bands raised by HSE06's shift. Tauc's line is fitted where α is 100,000 to 400,000 per cm. The index is at 1550 nm, from that spectrum alone. The index leaves out the defects' absorption, below the Tauc gap or under 0.25 eV in r²SCAN. From that cut up to the foot of the range of Tauc's fit, or to 0.2 eV above the cut if that is higher, ε₂ is capped by a curve of Tauc's form, (1 − cut/E)², which is scaled to meet the spectrum there, so that ε₂ falls to zero with no step. That shape is a choice. The index's standard error holds the cut and the cap still. A nearly gapless cell's index can be a fifth from the others'. In plain r²SCAN the mean gap of the cells is 0.86 eV at Γ, but 0.70 eV on the spectrum's mesh, so a gap at Γ can overstate a cell's band gap.", "check_against_measurements": "None of these values has been checked against measurements.", "density_g_per_cm3": {"mean": 4.862, "standard_error": 0.033, "cells": 4}, "youngs_modulus_gpa": null, "refractive_index": {"mean": 3.253, "standard_error": 0.052, "cells": 4}, "static_dielectric_constant": {"mean": 15.807, "standard_error": 0.912, "cells": 4}, "tauc_gap_ev": {"mean": 1.087, "standard_error": 0.05, "cells": 4}, "mean_coordination": {"mean": 2.175, "standard_error": 0.022, "cells": 4}, "mean_bond_length_angstrom": {"mean": 2.533, "standard_error": 0.006, "cells": 4}, "formation_energy_ev_per_atom": {"mean": 0.067, "standard_error": 0.004, "cells": 4}, "reuss_lower_bound_on_youngs_modulus_gpa": null, "neighbours": {"As": {"As": {"number": 0.188, "median_distance_angstrom": 2.523}, "Se": {"number": 2.281, "median_distance_angstrom": 2.421}, "Te": {"number": 0.531, "median_distance_angstrom": 2.651}}, "Se": {"As": {"number": 0.326, "median_distance_angstrom": 2.421}, "Se": {"number": 0.768, "median_distance_angstrom": 2.371}, "Te": {"number": 0.915, "median_distance_angstrom": 2.569}}, "Te": {"As": {"number": 0.118, "median_distance_angstrom": 2.651}, "Se": {"number": 1.424, "median_distance_angstrom": 2.569}, "Te": {"number": 0.708, "median_distance_angstrom": 2.785}}}, "spectrum": {"note": "Near and below the gap it includes the defect states that so fast a quench leaves. There one cell's transition can dominate, and so coarse a mesh can exaggerate it.", "photon_energy_ev": [0.1, 0.6, 1.1, 1.6, 2.1, 2.6, 3.1, 3.6, 4.1], "epsilon_2": [0.0, 0.0, 2.731, 3.335, 8.324, 10.681, 11.866, 11.502, 9.728]}, "each_cells_hse06_gap_between_levels_at_gamma_ev": [1.48, 1.3, 0.883, 1.364], "hse06_shift_of_the_spectrum_ev": 0.434, "each_cells_refractive_index": [3.101, 3.307, 3.258, 3.339], "notes_on_the_results": {"why_null": "Values of youngs_modulus_gpa and reuss_lower_bound_on_youngs_modulus_gpa that aren't known to be sound are left out.", "remarks": ["HSE06's highest filled and lowest empty levels at Γ may be a defect's.", "HSE06's shift is how much further apart it puts the six levels on each side of the gap, on average, than r²SCAN does.", "Tauc's line is fitted to the cells' mean r²SCAN spectrum of independent electrons, raised by HSE06's shift, where α is 100,000 to 400,000 cm⁻¹.", "The cells that have a spectrum have a mean density of 4.862 g/cm³.", "The index depends on the place and the shape of its cut. With a linear ramp from 0.2 eV below the cut to 0.2 eV above it, in place of the cap, it would be 3.350."]}, "run_times": ["melt and quench on a learned NEP in LAMMPS, and an anneal on PET-MAD-S 1.6, of which only 4 hot melts are used here, 6 runs (100 atoms): 935 to 1,056 s each on 4 vCPUs (AMD EPYC).", "r²SCAN+rVV10 dynamics in the DFT code, for one of a quench's four stages, 16 runs (100 atoms): 181 to 380 s each on one H100.", "r²SCAN+rVV10 relaxation, 4 runs (100 atoms): 770 to 959 s each on 8 vCPUs (Intel Xeon).", "r²SCAN optical spectrum and HSE06 levels in the DFT code, 4 runs (100 atoms): 134 to 381 s each on 16 vCPUs (AMD EPYC, Intel Xeon).", "r²SCAN+rVV10 elastic constants in the DFT code, with the ions' moves proposed by the learned potential PET-MAD-S 1.6, 4 runs (100 atoms): 248 to 411 s each on 16 vCPUs (AMD EPYC, Intel Xeon).", "r²SCAN response to a field in the DFT code, 4 runs (100 atoms): 25 to 38 s each on one H100.", "r²SCAN+rVV10 force constants in the DFT code, along moves proposed by the learned potential PET-MAD-S 1.6, 4 runs (100 atoms): 202 to 280 s each on 16 vCPUs (AMD EPYC, Intel Xeon)."]}